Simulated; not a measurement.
{"material": "amorphous C₅₅Si₄₅ at 2.660 g/cm³", "nominal_atomic_percent": {"C": 55.0, "Si": 45.0}, "how_its_cells_were_made": "Learned potentials (NEPs) cooled 6 melts of about 100 atoms (starting temperature 3500 to 4100 K) at 8 to 31 K/ps, at the stated density. Of several coolings of each, the amorphous one of lowest energy was annealed by the learned potential PET-MAD. The amorphous ones were 5 from the NEP fitted to PBEsol. VASP, in r²SCAN+rVV10 without spin, then relaxed each glass's atoms at 0 K. Springs hindered gas molecules from forming while it was hot. The density is an input. So fast a quench leaves far more dangling bonds than a real film has, and the composition may really crystallise or unmix.", "remarks": ["Some of these results are doubtful; see the notes after them."], "cell": "Number 5 of 5. One cell's values scatter about the glass's.", "atoms_in_the_cell": {"C": 55, "Si": 45}, "structure": {"method": "A learned potential's quench, last relaxed in r²SCAN+rVV10 by our DFT code.", "cubic_cell_side_angstrom": 10.631, "positions_angstrom": {"C": [[10.61, 2.71, 5.46], [4.01, 7.52, 3.8], [0.1, 6.11, 8.02], [7.43, 1.47, 6.02], [9.57, 10.05, 5.23], [3.5, 1.44, 1.3], [5.42, 3.85, 6.12], [7.44, 1.67, 7.54], [3.69, 3.42, 3.06], [0.02, 8.59, 8.79], [8.0, 8.58, 0.17], [4.26, 1.37, 6.53], [0.76, 3.26, 6.62], [6.73, 5.79, 3.71], [7.58, 0.92, 10.1], [9.06, 6.97, 5.56], [3.7, 4.77, 3.2], [2.02, 0.49, 4.36], [0.37, 8.2, 1.29], [8.03, 4.42, 6.52], [0.38, 1.55, 0.06], [5.76, 3.39, 9.22], [5.29, 6.61, 1.08], [1.53, 6.25, 10.15], [2.93, 5.15, 8.27], [5.83, 4.79, 9.54], [6.65, 3.07, 1.62], [0.68, 2.37, 2.31], [3.57, 8.94, 6.6], [4.85, 0.22, 9.09], [5.69, 9.81, 1.32], [1.09, 8.1, 4.76], [8.01, 6.69, 8.55], [8.6, 3.32, 3.55], [0.36, 5.68, 9.41], [6.52, 8.99, 4.69], [5.79, 1.27, 3.59], [0.02, 1.29, 9.25], [8.71, 5.58, 0.94], [2.59, 5.87, 5.84], [2.67, 2.38, 9.01], [8.59, 3.56, 9.74], [0.59, 5.38, 3.34], [8.66, 0.38, 2.24], [5.61, 6.61, 6.48], [5.2, 7.89, 9.27], [2.86, 5.81, 9.47], [8.98, 7.86, 3.07], [3.74, 8.85, 3.45], [0.48, 9.53, 2.22], [0.48, 7.66, 7.58], [1.36, 0.38, 7.04], [2.51, 9.52, 9.78], [0.6, 2.94, 0.8], [7.43, 9.34, 7.7]], "Si": [[1.22, 8.2, 10.24], [10.52, 3.53, 3.59], [4.61, 6.24, 10.04], [8.84, 1.82, 8.97], [6.56, 5.21, 5.53], [1.84, 9.4, 3.56], [5.48, 9.96, 3.27], [8.98, 5.91, 7.13], [6.05, 8.16, 0.39], [8.64, 2.97, 5.42], [6.46, 7.58, 7.92], [2.97, 0.15, 6.08], [8.69, 8.42, 9.01], [6.68, 0.26, 8.6], [0.4, 0.75, 5.46], [7.73, 5.31, 9.86], [10.02, 4.37, 0.01], [4.28, 1.89, 8.35], [1.25, 2.05, 7.94], [7.58, 10.31, 0.82], [7.66, 7.41, 4.26], [7.58, 1.86, 2.83], [7.72, 10.13, 5.87], [5.05, 6.1, 2.82], [1.52, 4.88, 7.04], [9.13, 7.49, 1.27], [2.11, 7.68, 6.32], [4.97, 8.1, 5.49], [4.97, 2.37, 2.24], [10.31, 6.85, 4.07], [2.42, 1.87, 2.97], [2.24, 2.22, 0.1], [1.37, 6.5, 1.7], [7.66, 4.59, 2.45], [10.53, 0.68, 1.64], [4.19, 5.26, 6.76], [10.24, 8.4, 5.93], [2.45, 5.96, 3.93], [9.47, 9.63, 3.32], [6.71, 3.43, 7.5], [4.15, 10.58, 0.26], [5.57, 1.97, 5.42], [3.97, 9.21, 8.57], [0.92, 10.28, 8.7], [7.05, 2.7, 10.48]]}}, "density": {"method": "It's an input.", "g_per_cm3": 2.66}, "pressure": {"method": "The static pressure at that density, in r²SCAN+rVV10 by our DFT code.", "known_error": "It was within 1.5 GPa of VASP's in 19 films. It depends on the quench, and isn't a prediction of a deposited film's stress.", "caution": "Some of these results are doubtful; see the notes after them.", "gpa": -13.5, "notes_on_the_results": {"caution": ["At this density the quenched network is strongly stretched, so the values below aren't those of a film that is free of stress."]}}, "thermal_conductivity": {"method": "Calculated by the harmonic theory of Allen and Feldman, in r²SCAN+rVV10 without spin, by our plane-wave PAW DFT code. That relaxed the cell's atoms again at its volume, to 0.003 eV/Å, and found its force constants by perturbation theory, at 500 eV and the k-point (¼, ¼, ¼). They were interpolated to 4×4×4 wavevectors. The long-ranged forces of the Born charges are left out in this cell, where the filled and empty levels at that k-point, which may be a defect's, lie within 0.5 eV, and the levels there are smeared by 0.05 eV. A mode's diffusivity sums its couplings to the others by the heat flux, and we gave that sum's delta function a Gaussian's standard deviation of 1.7 meV, which is four spacings of the lower half of the modes. The modes have Bose–Einstein statistics, and the structure is frozen at every temperature. Anharmonicity, the long free paths of sound waves, any electrons' heat and a film's interfaces are left out.", "known_error": "It failed its check, and can read far too low. For 17 films of silicon nitride, silicon and carbon at room temperature, it gave a median 0.7 of the measured value, and 0.4 to 1.0 for eight in ten. It told them apart no better than one constant does. Hydrogenated silicon came out at a third of the measured value, and a bulk diamond-like carbon at under a tenth. Three carbon films read 0.8 to 1.5 at room temperature, and 0.4 to 0.9 at 100 K.", "cautions": ["Some of these results are doubtful; see the notes after them."], "at_300_k_w_per_m_k": 1.34, "along_x_y_and_z_at_300_k_w_per_m_k": [1.38, 1.31, 1.34], "by_temperature_w_per_m_k": {"100 K": 0.561, "150 K": 0.876, "200 K": 1.09, "250 K": 1.24, "300 K": 1.34, "400 K": 1.46, "500 K": 1.53, "600 K": 1.56}, "notes_on_the_results": {"cautions": ["In this cell, halving or doubling the Gaussian changes the value at 300 K by 14%.", "In this cell, halving or doubling the Gaussian changes the value at 100 K by 29%."]}}, "notes_on_the_results": {"remarks": ["1 of the 6 melts ended with crystallites or stacked layers, and is left out."]}, "run_times": ["r²SCAN+rVV10 relaxation, perturbation theory and Allen–Feldman sums in our DFT code (100 atoms): 472 s on 16 vCPUs (AMD EPYC)."]}